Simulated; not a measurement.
{"formula": "Rb2Ti4O9", "space_group": "C2/m", "property": "large polarons", "method": {"name": "r²SCAN, by Fröhlich's model and Feynman's solution of it, from the band masses, the Born charges and the vibrations at Γ", "program": "dft", "known_error": "In our tests on six simple semiconductors and halides, the electrons' coupling lay within 20% of the value that follows from measurements in five (listed by Devreese, arXiv:cond-mat/0004497) and was half of it in CuCl (whose measured phonon we took from memory), and holes, edges of d or f bands and compounds of Pb, Bi or Po weren't tested."}, "notes": ["Masses are in electron masses, at the polar phonons' energy from each band edge, and α is the Fröhlich coupling. The model leaves out short-range forces, which can trap a carrier whatever its α.", "Here k is in the reciprocal vectors of the cell that is given.", "The remaining notes are on the crystal's structure and ground state.", "In a wide-gap oxide of Ti, V, Nb, Ta, Mo or W, the gap in r²SCAN is typically 0 to 15% below the measured edge of absorption, by our tests."], "structure": {"cell": {"a": 19.095, "b": 3.794, "c": 12.07, "beta": 106.6}, "sites": [["Rb", "4i", 0.0205, 0, 0.331], ["Rb", "4i", 0.0839, 0, 0.0825], ["Ti", "4i", 0.2537, 0, 0.8342], ["Ti", "4i", 0.2952, 0, 0.6035], ["Ti", "4i", 0.3347, 0, 0.3756], ["Ti", "4i", 0.373, 0, 0.1394], ["O", "4i", 0.1544, 0, 0.8565], ["O", "4i", 0.1942, 0, 0.6414], ["O", "4i", 0.2305, 0, 0.4217], ["O", "4i", 0.2668, 0, 0.2001], ["O", "4i", 0.3145, 0, 0.9735], ["O", "4i", 0.3348, 0, 0.7565], ["O", "4i", 0.3727, 0, 0.5374], ["O", "4i", 0.4094, 0, 0.3172], ["O", "4i", 0.459, 0, 0.1215]], "relaxed_in": "r²SCAN", "starting_structure": "a calculated one from the Materials Cloud three-dimensional crystals database, as copied in the data set Massive Atomic Diversity"}, "values": {"electron_frohlich_coupling": 7.59, "electron_polaron_binding_meV": null, "electron_polaron_mass_m_e": null, "hole_frohlich_coupling": null, "hole_polaron_binding_meV": null, "hole_polaron_mass_m_e": null, "mean_longitudinal_polar_phonon_meV": 71}, "ground_state": {"method": "r²SCAN", "program": "dft", "energy_above_hull_meV_per_atom": 0, "magnetic_order": "none"}, "notes_on_the_results": {"notes": ["ε∞ is 4.10 and ε₀ is 18.6, and 1/ε∞ − 1/ε₀, as a mean over directions, is 0.187. The longitudinal polar modes that screen most lie between 39 and 109 meV.", "Electrons, at the zone-boundary point k = (1, 0, 0): the conductivity mass is 2.9, and α uses ⟨√m⟩² = 7.1. Summed over the polar modes, α is 7.59, and with a mean phonon of 65 meV the length √(ħ/2mω) is 2.9 Å. The polaron is bound by 587 meV, and its mass is 360. With the band's anisotropy, the coupling adds to the polaron's mass, to first order, as α = 14.30 would in a round band. By direction and band, the masses run from about 0.94 to 300 or more, so one mass stands for them only roughly. The polaron's binding and mass count as no value, since so strongly coupled a carrier may well trap itself and hop, which a large polaron's model doesn't describe.", "Holes, at a point near k = (0.98, 0.43, −0.01): by our interpolation, one of their bands is flat, or curves the other way, in some direction, so no mass is given, and the model isn't applied.", "Each band within 0.12 eV of an edge is calculated out to 0.4 Å⁻¹ from it, and interpolated smoothly between the calculated directions. The conductivity mass is from the carriers' mean squared speed in those bands, by Boltzmann's weights. Their kT is set to two fifths of the phonons' energy, so that a parabolic band's current would be carried at that energy.", "For the coupling and the range of masses, a band is taken as a parabola in each direction, which understates α and the polaron's mass where it flattens further out. Where it doesn't reach the phonons' energy, the parabola is fitted where it comes nearest to that, and is rough. In the coupling, a split-off band counts by its Boltzmann factor at 300 K, or is left out if it's over 0.04 eV away and flat in some direction. A polaron's mass is the conductivity mass times the factor that Feynman's whole solution gives for the ellipsoid that best fits its band."]}, "run_times": {"this_property": ["r²SCAN DFPT Γ-point phonons, permittivity and Born charges with their ground state (30 atoms, 24 k-points, further k-points of its own for the field's response): 2.8 min on 4 vCPUs (AMD EPYC 9R45).", "r²SCAN single point with band energies, 4 runs (30 atoms, 24 k-points): from 5 s (bands at 22 k-points) to 68 s (bands at 393 k-points) on 16 vCPUs, summing to 2.0 min.", "r²SCAN single point with band energies, 2 runs (30 atoms, 24 k-points): 15 s (bands at 6 k-points) and 24 s (bands at 1 k-point) on 4 vCPUs (Intel Xeon).", "r²SCAN single point with band energies (30 atoms, 24 k-points, bands at 169 k-points): 96 s on 4 vCPUs (Intel Xeon).", "Together these used 52 vCPU-minutes."]}}